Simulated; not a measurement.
{"formula": "Cd4Al6MoO16", "space_group": "I-43m", "property": "point defect", "of": {"defect": "O vacancy", "site": ["O", "24g", 0.1444, 0.1444, 0.5658]}, "method": {"name": "DD-RSH-CAM supercell at one k-point, with the atoms held where r²SCAN left them after a search in PBEsol, and corrected for its size", "program": "VASP 6.6.1, with our DFT code for the band gap and the permittivities, and pydefect 0.10.1 for the correction", "known_error": "Seven anion vacancies' levels were 0.2 eV from measured ones on average."}, "notes": ["VASP then ran DD-RSH-CAM on three of the defect's structures and on the perfect cell, with the atoms held. Those are the states that were stable in r²SCAN or might become so, and the hybrid hasn't tested any other charge. The valence-band top is the perfect cell's highest level, moved by r²SCAN's step from its k-point to the true top, and the gap of 6.9 eV is DD-RSH-CAM's by our DFT code. DD-RSH-CAM's share of exact exchange falls from 100% at short range to 34% at long range, which is the inverse of the crystal's electronic permittivity, and is half way between at 0.4 Å. Where a band edge is made of d levels whose shell isn't full, DD-RSH-CAM's gap can be far too wide: by 1 to 3 eV in the monoxides from MnO to NiO (Liu et al., 2020, J. Phys.: Condens. Matter 32, 015502). In our tests it is 0.7 eV too wide in TiO₂, whose shell is empty, and in LiCoO₂, whose cobalt has no moment, it is 6.5 eV where HSE06 gives 4.2.", "Only the nearest neighbours are listed, so longer bonds may be left out.", "The remaining notes are on the crystal's structure and ground state.", "In a wide-gap oxide of Ti, V, Nb, Ta, Mo or W, the gap in r²SCAN is typically 0 to 15% below the measured edge of absorption, by our tests."], "caution": "Some of these results are doubtful; see the notes after them.", "structure": {"cell": {"a": 9.209}, "sites": [["Cd", "8c", 0.2504, 0.2504, 0.2504], ["Al", "12d", 0.25, 0.5, 0], ["Mo", "2a", 0, 0, 0], ["O", "8c", 0.1105, 0.1105, 0.1105], ["O", "24g", 0.1444, 0.1444, 0.5658]], "relaxed_in": "r²SCAN", "starting_structure": "a calculated one from the Materials Cloud three-dimensional crystals database, as copied in the data set Massive Atomic Diversity"}, "values": {"host_band_gap_eV": 6.95, "stable_charges": [2, 1, 0], "further_charges_may_be_stable": true, "transition_levels": [{"charges": "+2/+1", "above_valence_band_eV": 4.68, "below_conduction_band_eV": 2.27}, {"charges": "+1/0", "above_valence_band_eV": 4.88, "below_conduction_band_eV": 2.07}]}, "ground_state": {"method": "r²SCAN", "program": "our DFT code", "energy_above_hull_meV_per_atom": 39, "magnetic_order": "none"}, "notes_on_the_results": {"notes": ["Charges from +2 to 0 were calculated, in a supercell of 108 atoms whose images lie 13.0 Å apart. There, at one mean-value k-point, away from Γ, VASP relaxed nine defect structures with PBEsol, and then, with r²SCAN, the best at each charge that the defect held. A relaxation stops, often at its first step in the second functional, once it is predicted to gain under 4 meV more in the first or 8 meV in the second, and that gain is counted. One that runs out of steps may have up to 50 meV left. The size correction (after Kumagai and Oba) uses a static permittivity of 6.6. Of two sites it is on the one that is lowest at a charge of +2, by 0.72 eV in PBEsol. Its other charges were started only there, and on another site its levels may differ.", "As the Fermi level rises through the gap, the defect's charge goes from +2 to +1, then 0. (+2/+1) lies 4.68 eV above the valence-band top and 2.27 eV below the conduction-band bottom. (+1/0) lies 4.88 eV above the valence-band top and 2.07 eV below the conduction-band bottom. No negative state was found to be stable in the gap.", "Counting from the valence-band top, the study from r²SCAN's energies, in HSE06's gap of 4.7 eV, has (+2/+1) at 2.90 eV; (+1/0) at 3.19 eV. That puts (+2/+1) 1.85 eV and (+1/0) 1.56 eV below HSE06's conduction-band bottom.", "At a charge of +2, one O atom nearby moves 1.2 Å towards the site, and then has 1 Al at 1.82 Å and 1 Mo at 1.82 Å, while 5 other O atoms move 0.7 to 1.0 Å. At a charge of +1, with one unpaired electron and 37% of the atoms' spin on one Cd, one O atom nearby moves 1.2 Å towards the site, and then has 1 Al at 1.83 Å and 1 Mo at 1.83 Å, while 5 other O atoms move 0.7 to 1.0 Å. At a charge of 0, one O atom nearby moves 1.2 Å, and then has 1 Mo at 1.78 Å, while 6 other O atoms move 0.6 to 1.1 Å.", "At a charge of +2, DD-RSH-CAM leaves a force of 1.0 eV/Å, net of any in the perfect cell, on an atom, so that state might gain up to some tenths of an eV by relaxing.", "No run was made at a negative charge, since the search stops where PBEsol shows no level of the defect's own for more electrons, so such a state isn't ruled out.", "The charge +1 is stable by only 0.10 eV, which is within this method's error, so it may not be stable at all."]}, "run_times": {"this_property": ["Our DFT code, r²SCAN DFPT permittivity and Born charges with their ground state (27 atoms, 3×3×3 k-mesh, further k-points of its own for the field's response): 15 s on 16 vCPUs (AMD EPYC).", "Our DFT code, RPA@r²SCAN dielectric matrix at one q-point with its ground state (27 atoms, 1 k-point, 1,629 empty bands, 150 eV screening cutoff): 51 s on 16 vCPUs (AMD EPYC).", "Our DFT code, DD-RSH-CAM single point (27 atoms, 3×3×3 k-mesh): 52 s on 16 vCPUs (Intel Xeon).", "Our DFT code, DD-RSH-CAM's screened stand-in single point with band energies (27 atoms, 3×3×3 k-mesh, bands at 1 k-point): 69 s on 16 vCPUs (AMD EPYC).", "Our DFT code, r²SCAN single point (27 atoms, 3×3×3 k-mesh): 12 s on 4 vCPUs (AMD EPYC).", "Our DFT code, HSE06 single point with band energies (27 atoms, 3×3×3 k-mesh, bands at 1 k-point): 55 s on 16 vCPUs (AMD EPYC).", "Our DFT code, r²SCAN single point with band energies (27 atoms, 4×4×4 k-mesh, bands at 4 k-points): 16 s on 4 vCPUs (AMD EPYC).", "Our DFT code, r²SCAN DFPT Γ-point phonons, permittivity and Born charges with their ground state (27 atoms, 3×3×3 k-mesh, further k-points of its own for the field's response): 53 s on 16 vCPUs (AMD EPYC).", "pydefect, finite-size charge corrections, 9 runs: 2 to 3 s each on 4 vCPUs (AMD EPYC), summing to 23 s.", "Its runs, timed or not, include those on the perfect crystal, and the semilocal search for the defect's structures."]}}